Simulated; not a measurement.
{"formula": "Ca4PrO(BO3)3", "space_group": "Cm", "property": "relaxed structure and ground state", "method": {"name": "revPBE+D3", "program": "our DFT code", "in_general": "The crystal is relaxed with density functional theory in our DFT code, a plane-wave PAW code, using revPBE+D3, with spin. That is revPBE, a GGA functional, with the D3(BJ) correction for dispersion forces. DFT starts from a learned potential's guess (PET-MAD or PET-OMat) where that lies near the starting structure, and from the starting structure too where the guess goes far. A few collinear magnetic orders are tried wherever a moment survives, and the relaxation keeps the starting symmetry unless such an order lowers it. All this is at 0 K, for perfectly ordered crystals, without zero-point energy, spin–orbit coupling or a Hubbard U.", "caveats": ["Holding 4f in the core can leave false steps in formation energy against La and Lu, which keep it in the valence. We haven't measured them in revPBE+D3. A frozen 4f shell overstates the lanthanides' contraction. In our r²SCAN tests against measured cells, insulators' volumes were typically 2% too large with Pr or Nd and 1 to 2% too small with Dy to Tm, against 0.5% too large with Y, La or Lu.", "Pr's filled 4f level can really lie above the anions' bands, and narrow the gap greatly. Pr₂O₃'s measured optical gap is 3.9 eV (quoted by Boust et al., arXiv:2110.00400), while in our test HSE06 gave 5.3 with that shell frozen.", "Our PAW files hold the 4f electrons of Pr in the core, as those of a trivalent ion, so its 4f moments and levels are left out unless a method treats that shell by name."]}, "notes": ["Pr is calculated as trivalent, with its 4f electrons held in the core, so their moment and levels are left out. Its PAW file is pslibrary's, regenerated by Quantum ESPRESSO 7.5's atomic code with an added f projector that was set by agreement with VASP."], "structure": {"cell": {"a": 8.151, "b": 16.056, "c": 3.615, "beta": 101.24}, "sites": [["Ca", "4b", 0, 0.1138, 0], ["Ca", "4b", 0.127, 0.3181, 0.3334], ["Pr", "2a", 0.3551, 0, 0.6642], ["B", "2a", 0.7395, 0, 0.3752], ["B", "4b", 0.3123, 0.1953, 0.757], ["O", "2a", 0.1743, 0, 0.0834], ["O", "2a", 0.5662, 0, 0.2728], ["O", "4b", 0.1576, 0.8302, 0.5577], ["O", "4b", 0.3248, 0.4249, 0.4258], ["O", "4b", 0.3253, 0.2698, 0.9512], ["O", "4b", 0.4539, 0.1462, 0.7581]], "relaxed_in": "revPBE+D3", "starting_structure": "a measured one from the Crystallography Open Database", "before_relaxation": {"space_group": "Cm", "cell": {"a": 8.177, "b": 16.157, "c": 3.629, "beta": 101.4}, "sites": [["Ca", "4b", 0, 0.1137, 0], ["Ca", "4b", 0.1243, 0.3187, 0.3302], ["Pr", "2a", 0.3552, 0, 0.6677], ["B", "2a", 0.7386, 0, 0.3763], ["B", "4b", 0.3105, 0.1943, 0.755], ["O", "2a", 0.1802, 0, 0.0821], ["O", "2a", 0.5646, 0, 0.2779], ["O", "4b", 0.1572, 0.8301, 0.5591], ["O", "4b", 0.3236, 0.4261, 0.4243], ["O", "4b", 0.3249, 0.2696, 0.948], ["O", "4b", 0.4513, 0.1459, 0.7547]]}}, "values": {"volume_Å3_per_atom": 12.89, "density_g_per_cm3": 3.53, "formation_energy_eV_per_atom": -2.963, "band_gap_eV": 4.66, "least_direct_gap_eV": 4.66, "magnetic_order_without_4f_moments": "none"}, "measured": ["Measured at an unlisted temperature: a = 8.177 Å, b = 16.157 Å, c = 3.629 Å and β = 101.40° (Yu et al., CrystEngComm, 2013; COD 7209847). The relaxed volume is 1.3% smaller. In the measured cell, the relaxed fractional coordinates put every atom within 0.06 Å of its measured place."], "notes_on_the_results": {"notes": ["Relaxed Ca₄PrO(BO₃)₃: space group Cm, 18 atoms in the primitive cell, 12.89 Å³ per atom, 3.53 g/cm³", "Neighbours: Ca1 has 6 O at 2.30 to 2.41 Å [CaO₆ octahedron, angles 80 to 99°]. Ca2 has 8 O (6 at 2.33 to 2.61 and 2 at 2.94 to 2.96 Å). Pr has 6 O at 2.31 to 2.52 Å [PrO₆ octahedron, angles 74 to 105°; 2 more O at 3.15 Å]. B1 and B2 have 3 O at 1.38 to 1.40 Å. O1 has 2 Ca at 2.30 Å and 2 Pr at 2.31 and 2.32 Å. O2 has 1 B at 1.39 Å and 2 Pr at 2.43 and 2.52 Å. O3 and O4 have 1 B at 1.39 Å and 3 Ca at 2.33 to 2.51 Å. O5 has 1 B at 1.38 Å and 4 Ca (3 at 2.34 to 2.61 and 1 at 2.94 Å). O6 has 1 B at 1.40 Å, 2 Ca at 2.35 Å and 1 Pr at 2.48 Å. The shortest Ca–B distance is 2.76 Å, Ca–Ca 3.58 Å, Pr–Pr 3.62 Å and Ca–Pr 3.82 Å.", "Formation energy: −2.963 eV per atom, from fcc Ca (space group Fm-3m), double hcp Pr (space group P6_3/mmc), α-rhombohedral B (space group R-3m) and O₂ molecules.", "Holding 4f in the core can leave false steps in formation energy against La and Lu, which keep it in the valence. We haven't measured them in revPBE+D3. A frozen 4f shell overstates the lanthanides' contraction. In our r²SCAN tests against measured cells, insulators' volumes were typically 2% too large with Pr or Nd and 1 to 2% too small with Dy to Tm, against 0.5% too large with Y, La or Lu. Pr's filled 4f level can really lie above the anions' bands, and narrow the gap greatly. Pr₂O₃'s measured optical gap is 3.9 eV (quoted by Boust et al., arXiv:2110.00400), while in our test HSE06 gave 5.3 with that shell frozen.", "Magnetism: no moments survive from a start with parallel spins. Pr's 4f moment is left out, since its 4f electrons are held in the core.", "Band gap (revPBE+D3): 4.66 eV, direct, at Γ."]}, "run_times": {"this_calculation": ["The learned potential PET-OMat, first guess at the structure, which DFT may not use (18 atoms): 13 s on 4 vCPUs (AMD EPYC).", "Our DFT code, revPBE+D3 single point, 2 runs (18 atoms): 22 s (192 k-points) and 23 s (48 k-points, spin-polarised) on 4 vCPUs (AMD EPYC).", "Our DFT code, revPBE+D3 relaxation (18 atoms, 48 k-points, 9 steps): 2.2 min on 4 vCPUs (Intel Xeon).", "Our DFT code, revPBE+D3 single point with band energies (18 atoms, 48 k-points, bands at 94 k-points): 11 s on 16 vCPUs (AMD EPYC).", "Our DFT code, revPBE+D3 single point with band energies (18 atoms, 48 k-points, bands at 21 k-points): 13 s on 4 vCPUs (AMD EPYC).", "s-dftd3, D3 dispersion energies at several volumes (18 atoms): 1 s on 4 vCPUs (AMD EPYC).", "Together these used 16 vCPU-minutes."]}}